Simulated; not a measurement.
{"formula": "Sr4Ag2Zn", "space_group": "R-3m", "property": "relaxed structure and formation energy", "method": {"name": "r²SCAN", "program": "dft", "known_error": "On alloys and other crystals with few anions or none in our tests, it missed measured formation enthalpies by 0.05 eV per atom and volumes by 1.5% on average. Its competing phases and elements may have used any of our builds. Put on one zero, their energies agreed within 0.13 meV per atom in nine of ten, but about one magnetic run in fifty ended in another state."}, "notes": ["A learned potential took the relaxation's first steps, and DFT finished it. No distortion of lower symmetry was looked for, except any that an order of spins or orbitals brings, so the crystal may be unstable against one.", "The hull is built from a list of measured and predicted phases of these elements, in the same method. Most of those were relaxed by a learned potential and then loosely by DFT, which in a few left the potential's cell as it was.", "In our tests the cohesive energies of 22 transition metals missed by 0.4 eV per atom on average, and a compound carries its elements' errors in proportion.", "The states at the Fermi level are averaged over about 0.1 eV.", "A label such as Sr1 counts that element's sites, in the structure's order.", "The formation energy is relative to fcc Sr (ferromagnetic in r²SCAN, unlike the real metal; the moments lower that metal by about 8 meV per Sr atom), fcc Ag and hcp Zn.", "Our list of phases has no other structure of this formula, so none was compared."], "structure": {"cell": {"a": 5.51, "c": 26.937}, "sites": [["Sr", "6c", 0, 0, 0.1239], ["Sr", "6c", 0, 0, 0.3737], ["Ag", "6c", 0, 0, 0.25], ["Zn", "3a", 0, 0, 0]], "relaxed_in": "r²SCAN", "before_relaxation": {"source": "a calculated one from the Alexandria database", "space_group": "R-3m", "cell": {"a": 5.546, "c": 27.152}, "sites": [["Sr", "6c", 0, 0, 0.1242], ["Sr", "6c", 0, 0, 0.3739], ["Ag", "6c", 0, 0, 0.2493], ["Zn", "3a", 0, 0, 0]]}}, "values": {"formation_energy_eV_per_atom": -0.158, "energy_above_hull_meV_per_atom": 68, "cohesive_energy_eV_per_atom": 2.21, "band_gap_eV": 0.0, "states_at_fermi_level_per_eV_per_atom": 0.81, "unenhanced_sommerfeld_coefficient_mJ_per_K2_per_mol_of_atoms": 1.92, "density_g_per_cm3": 4.44, "volume_Å3_per_atom": 33.73, "magnetic_order": "none", "dimensions_of_bonding": 3, "is_polar": false, "nearest_neighbours_Å": {"Sr–Ag": 3.33, "Sr–Zn": 3.34}, "neighbours": {"Sr1": "1 Zn at 3.34 Å, 4 Ag (3 at 3.36 and 1 at 3.40 Å) and 6 Sr (3 at 3.90 and 3 at 3.93 Å)", "Sr2": "4 Ag (1 at 3.33 and 3 at 3.39 Å), 3 Zn at 3.36 Å and 6 Sr (3 at 3.85 and 3 at 3.90 Å)", "Ag": "8 Sr at 3.33 to 3.40 Å", "Zn": "8 Sr (2 at 3.34 and 6 at 3.36 Å) [cube]"}, "shortest_distances_of_other_pairs_Å": {"Ag–Zn": 3.89}, "lowest_mixture_of_other_formulas": [{"formula": "Sr3Ag2", "space_group": "R-3", "share_of_atoms": 0.714, "formation_energy_eV_per_atom": -0.236, "structure_is_from": "the Materials Project"}, {"formula": "SrZn", "space_group": "Pnma", "share_of_atoms": 0.286, "formation_energy_eV_per_atom": -0.201, "structure_is_from": "the Materials Project"}], "energy_above_that_mixture_meV_per_atom": 68}, "notes_on_the_results": {"notes": ["No lower state came from starting with parallel or opposed spins."]}, "run_times": {"relaxation_and_ground_state": ["The learned potential PET-MAD, first guess at the structure, which DFT may not use (7 atoms): 10 s on 4 vCPUs (Intel Xeon).", "r²SCAN single point, 7 runs (7 atoms): from 7 s (196 k-points, light settings) to 15 s (196 k-points, spin-polarised, light settings) on 4 vCPUs (AMD EPYC), summing to 83 s.", "r²SCAN single point, 3 runs (14 atoms, spin-polarised, light settings): from 12 s (98 k-points) to 22 s (100 k-points) on 16 vCPUs (AMD EPYC), summing to 55 s.", "r²SCAN relaxation (7 atoms, 196 k-points, 4 steps): 16 s on 4 vCPUs (AMD EPYC).", "r²SCAN single point with band energies (7 atoms, 196 k-points, bands at 98 k-points): 24 s on 4 vCPUs (AMD EPYC).", "Together these used 24 vCPU-minutes."]}}